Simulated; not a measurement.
{"formula": "Tc2P3", "space_group": "C2/m", "property": "Bader charges", "method": {"name": "r²SCAN, with Bader's analysis of the density", "program": "our DFT code", "known_error": "In our tests on over 100 crystals, our DFT code's and VASP's mean charges of an element differed by 0.01 e in the median, and by about 0.3 e at most, in perchlorates, where our DFT code's match a calculation with all the electrons."}, "notes": ["A Bader charge is not an oxidation state: in a salt it's usually smaller, and in an alloy it also counts how the atoms share the space.", "Our own script averages the atoms' charges, and gives any maximum of the density on a bond between two like atoms of a non-metal or metalloid to those atoms.", "Electrons between the atoms, as in an electride, count as an atom's unless the density has a maximum there."], "structure": {"cell": {"a": 12.337, "b": 3.11, "c": 9.012, "beta": 123.94}, "sites": [["Tc", "4i", 0.1337, 0, 0.3548], ["Tc", "4i", 0.2498, 0, 0.1366], ["P", "4i", 0.0896, 0, 0.8228], ["P", "4i", 0.3895, 0, 0.4604], ["P", "4i", 0.402, 0, 0.8705]], "relaxed_in": "r²SCAN", "starting_structure": "a calculated one from the Materials Project"}, "values": {"mean_charges_e": {"Tc": 0.43, "P": -0.29}, "mean_basin_volumes_Å3": {"Tc": 13.7, "P": 14.8}}, "ground_state": {"method": "r²SCAN", "program": "our DFT code", "energy_above_hull_meV_per_atom": 0, "magnetic_order": "none"}, "run_times": {"this_property": ["Our DFT code, r²SCAN single point with Bader charges (10 atoms, 735 k-points): 15 s on 16 vCPUs (AMD EPYC)."]}}